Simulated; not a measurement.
{"formula": "Sr8Ag2In", "space_group": "C2/m", "property": "orbital make-up of the electronic states", "method": {"name": "r²SCAN, with Löwdin's projections of the states", "program": "our DFT code", "known_error": "In our tests on 61 crystals, our DFT code and VASP agreed within 0.05 eV on a centre and 1 point on a share nine times in ten, but another choice of orbitals often changes a share by 10 to 60% of itself, and typically moves a centre by 0.1 eV, or by 0.3 for an early metal's d and 0.7 for a metal's p."}, "notes": ["Our DFT code projects the states on free atoms' orbitals, made orthogonal by Löwdin's method, and our own script averages over energy, so counts and shares are approximate.", "A shell's centre is the mean energy of the middle 80% of its filled states, over all its element's atoms, and its marks are the means around their 10% and 90% points. Its count includes its share of the bonds, so a formally empty shell has one too.", "Energies are from the Fermi level, and states are counted down to −12 eV, or −17 for In 5s and In 5p. A shell may have gaps between its marks, so its centre is a mean and needn't be a level. Weight in a distant band can pull a mark far out, and the centre too.", "Densities of states are of both spins, and are converged to about 5%, except beside narrow peaks and in dips. Those at the Fermi level are averaged over about 0.1 eV, so beside a steep edge they take in its tail.", "The rest of the states lies in shells that aren't named, such as most elements' outer s, or in no orbital, as between the atoms. Most metals' empty p shells aren't projected on, so their neighbours' counts and shares take in part of that weight.", "The empty d shell of Sr is projected on for the shares, and not for the counts.", "The d shell of Sr is wide enough to take in part of the neighbours' states, so its weight at the Fermi level can be too high.", "These states are calculated without spin–orbit coupling, which would split In 5p."], "structure": {"cell": {"a": 10.147, "b": 14.892, "c": 6.224, "beta": 104.66}, "sites": [["Sr", "4g", 0, 0.2378, 0], ["Sr", "4i", 0.3692, 0, 0.1884], ["Sr", "8j", 0.1944, 0.129, 0.5873], ["Ag", "4h", 0, 0.3155, 0.5], ["In", "2a", 0, 0, 0]], "relaxed_in": "r²SCAN", "starting_structure": "a calculated one from the Alexandria database"}, "values": {"filled_shells": {"Ag 4d": {"electrons_per_atom": 9.9, "centre_eV": -4.96, "lower_mark_eV": -5.0, "upper_mark_eV": -4.9}, "In 5s": {"electrons_per_atom": 1.7, "centre_eV": -4.93, "lower_mark_eV": -5.3, "upper_mark_eV": -2.6}, "In 5p": {"electrons_per_atom": 3.7, "centre_eV": -0.93, "lower_mark_eV": -1.9, "upper_mark_eV": -0.2}}, "states_at_the_fermi_level_per_eV_per_atom": 0.69, "mean_states_per_eV_per_atom_in_ranges_from_the_fermi_level": {"−1.5 to 0 eV": 0.65, "−0.3 to 0 eV": 0.82, "0 to 0.3 eV": 0.7, "0 to 1.5 eV": 1.12}, "shares_at_the_fermi_level_percent": {"Sr 4d": 67, "In 5p": 11, "Ag 4d": 1, "the rest": 21}, "states_at_the_fermi_level_per_eV_per_atom_of_its_element": {"Sr 4d": 0.64, "Ag 4d": 0.02, "In 5s": 0.019, "In 5p": 0.85}}, "ground_state": {"method": "r²SCAN", "program": "our DFT code", "energy_above_hull_meV_per_atom": 85, "magnetic_order": "none"}, "notes_on_the_results": {"notes": ["Within 1.5 eV of the Fermi level the density of states, per eV and atom and averaged over about 0.1 eV, is highest (1.40) at +1.30 eV. Within 1.5 eV of the Fermi level it is lowest (0.36) at −1.30 eV.", "The remaining notes are on the crystal's structure and ground state.", "The crystal's relaxation began in space group Cm with 11 atoms in the primitive cell, and ended within 0.03 Å of the higher symmetry of space group C2/m."]}, "run_times": {"this_property": ["Our DFT code, r²SCAN single point with density of states, 2 runs (11 atoms, 150 k-points, 704-point k-mesh for the density of states): 93 s to 1.9 min each on 16 vCPUs (AMD EPYC).", "Of these, the runs added for the analysis of the shells (methods run: r²SCAN) used 25 vCPU-minutes.", "Of these, the runs added for the analysis of the Fermi level (methods run: r²SCAN) used 31 vCPU-minutes.", "A calculation may also rest on runs that weren't added for it."]}}